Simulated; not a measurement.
{"series": "Loss of an alkene from X in PbX2, in the gas", "what_changes": "the ligand X", "about": "These values are gathered from the members' own records, and the series may have further members that aren't given here. A pair of members is compared in the methods that have both. The methods disagree on it if two put it in opposite orders, each by more than any stated margin, and it's otherwise too close to tell if one is within that margin. Signs are counted likewise. A percentage is null where the mean size is within the margin. Agreement between methods doesn't show that they're right.", "quantities": [{"quantity": "the reaction's enthalpy at 298 K, in kJ/mol", "methods_and_checks": ["Single points, in Gaussian bases, on PBE0-D3(BJ) structures, with shared vibrational and spin–orbit terms. CCSD(T) is in a triple-zeta basis, with MP2's correction to quadruple zeta. A member may never have been made. The check that follows covers only the members that are marked as within it. On 16 measured enthalpies of reductive elimination (of H2, CH4, SiH4 or a halogen, mostly from groups 13 and 14), ωB97M-V is off by a mean of 11 kJ/mol (3.7%), and passes the marks that were set beforehand."], "members": [{"member": "Pb(NEtMe)2 (X = NEtMe, ethylmethylamido)", "ωB97M-V": 72.1, "PBE0-D3(BJ)": 86.6, "r²SCAN-D4": 79.1, "ωB97M(2)": 76.5, "CCSD(T)": 72.0}, {"member": "Pb(NEt2)2 (X = NEt2, diethylamido)", "ωB97M-V": 62.2, "PBE0-D3(BJ)": 76.5, "r²SCAN-D4": 68.2, "ωB97M(2)": 66.1, "CCSD(T)": 61.8}, {"member": "Pb(OEt)2 (X = OEt, ethoxo)", "ωB97M-V": 51.8, "PBE0-D3(BJ)": 65.8, "r²SCAN-D4": 60.5, "ωB97M(2)": 55.5, "CCSD(T)": 49.8}, {"member": "Pb(OiPr)2 (X = OiPr, isopropoxo)", "ωB97M-V": 57.4, "PBE0-D3(BJ)": 66.9, "r²SCAN-D4": 63.5, "ωB97M(2)": 62.3, "CCSD(T)": 57.9}, {"member": "Pb(OtBu)2 (X = OtBu, tert-butoxo)", "ωB97M-V": 59.2, "PBE0-D3(BJ)": 63.7, "r²SCAN-D4": 60.5, "ωB97M(2)": 63.4, "CCSD(T)": 60.8}], "agreement": {"margin": 4.0, "all methods": {"on_each_member's_sign": {"agree": 5, "disagree": 0}, "on_each_pair's_order": {"agree": 5, "disagree": 0, "too_close_to_tell": 5}}, "PBE0-D3(BJ) against ωB97M-V": {"on_each_member's_sign": {"agree": 5, "disagree": 0}, "on_each_pair's_order": {"agree": 6, "disagree": 0, "too_close_to_tell": 4}, "mean_difference": 11.4, "mean_absolute_difference_as_percent_of_the_mean_size": 18.8, "mean_absolute_difference_in_changes_between_members_as_percent_of_their_mean_size": 54.6}, "r²SCAN-D4 against ωB97M-V": {"on_each_member's_sign": {"agree": 5, "disagree": 0}, "on_each_pair's_order": {"agree": 6, "disagree": 0, "too_close_to_tell": 4}, "mean_difference": 5.82, "mean_absolute_difference_as_percent_of_the_mean_size": 9.6, "mean_absolute_difference_in_changes_between_members_as_percent_of_their_mean_size": 34.8}, "ωB97M(2) against ωB97M-V": {"on_each_member's_sign": {"agree": 5, "disagree": 0}, "on_each_pair's_order": {"agree": 7, "disagree": 0, "too_close_to_tell": 3}, "mean_difference": 4.22, "mean_absolute_difference_as_percent_of_the_mean_size": 7.0, "mean_absolute_difference_in_changes_between_members_as_percent_of_their_mean_size": 6.4}, "CCSD(T) against ωB97M-V": {"on_each_member's_sign": {"agree": 5, "disagree": 0}, "on_each_pair's_order": {"agree": 7, "disagree": 0, "too_close_to_tell": 3}, "mean_difference": -0.08, "mean_absolute_difference_as_percent_of_the_mean_size": 1.5, "mean_absolute_difference_in_changes_between_members_as_percent_of_their_mean_size": 17.8}}}, {"quantity": "the saddle point's enthalpy over the separate reactants at 298 K, in kJ/mol", "methods_and_checks": ["Single points, in Gaussian bases, on PBE0-D3(BJ) structures, with shared vibrational and spin–orbit terms. CCSD(T) is in a triple-zeta basis, with MP2's correction to quadruple zeta. A member may never have been made. The check that follows covers only the members that are marked as within it. A check on 9 measured activation energies (of β-hydride elimination from alkyls of B, Al and Ga, and of the decay of SiH4, Si2H6 and GeH4) missed its marks, as only 5 gave a saddle in PBE0. With ωB97M-V added for such saddles, 9 of the same cases give one, and ωB97M-V is off by a mean of 10 kJ/mol (6.3%), and most on Si2H6, whose saddle lies under its products. Its changes between like molecules are 83% off, and too few are clear for a verdict."], "members": [{"member": "Pb(NEtMe)2 (X = NEtMe, ethylmethylamido)", "ωB97M-V": 249.5, "PBE0-D3(BJ)": 238.5, "r²SCAN-D4": 232.7, "ωB97M(2)": 250.0, "CCSD(T)": 243.3}, {"member": "Pb(NEt2)2 (X = NEt2, diethylamido)", "ωB97M-V": 238.7, "PBE0-D3(BJ)": 228.4, "r²SCAN-D4": 222.2, "ωB97M(2)": 239.3, "CCSD(T)": 233.9}, {"member": "Pb(OEt)2 (X = OEt, ethoxo)", "ωB97M-V": 250.8, "PBE0-D3(BJ)": 242.3, "r²SCAN-D4": 235.0, "ωB97M(2)": 253.3, "CCSD(T)": 252.0}, {"member": "Pb(OiPr)2 (X = OiPr, isopropoxo)", "ωB97M-V": 251.7, "PBE0-D3(BJ)": 242.7, "r²SCAN-D4": 234.3, "ωB97M(2)": 254.5, "CCSD(T)": 253.3}, {"member": "Pb(OtBu)2 (X = OtBu, tert-butoxo)", "ωB97M-V": 243.2, "PBE0-D3(BJ)": 234.1, "r²SCAN-D4": 218.6, "ωB97M(2)": 241.0, "CCSD(T)": 245.0}], "agreement": {"margin": 4.0, "all methods": {"on_each_member's_sign": {"agree": 5, "disagree": 0}, "on_each_pair's_order": {"agree": 5, "disagree": 0, "too_close_to_tell": 5}}, "PBE0-D3(BJ) against ωB97M-V": {"on_each_member's_sign": {"agree": 5, "disagree": 0}, "on_each_pair's_order": {"agree": 7, "disagree": 0, "too_close_to_tell": 3}, "mean_difference": -9.58, "mean_absolute_difference_as_percent_of_the_mean_size": 3.9, "mean_absolute_difference_in_changes_between_members_as_percent_of_their_mean_size": 18.7}, "r²SCAN-D4 against ωB97M-V": {"on_each_member's_sign": {"agree": 5, "disagree": 0}, "on_each_pair's_order": {"agree": 6, "disagree": 0, "too_close_to_tell": 4}, "mean_difference": -18.2, "mean_absolute_difference_as_percent_of_the_mean_size": 7.4, "mean_absolute_difference_in_changes_between_members_as_percent_of_their_mean_size": 55.1}, "ωB97M(2) against ωB97M-V": {"on_each_member's_sign": {"agree": 5, "disagree": 0}, "on_each_pair's_order": {"agree": 6, "disagree": 0, "too_close_to_tell": 4}, "mean_difference": 0.84, "mean_absolute_difference_as_percent_of_the_mean_size": 0.7, "mean_absolute_difference_in_changes_between_members_as_percent_of_their_mean_size": 35.7}, "CCSD(T) against ωB97M-V": {"on_each_member's_sign": {"agree": 5, "disagree": 0}, "on_each_pair's_order": {"agree": 6, "disagree": 0, "too_close_to_tell": 4}, "mean_difference": -1.28, "mean_absolute_difference_as_percent_of_the_mean_size": 1.3, "mean_absolute_difference_in_changes_between_members_as_percent_of_their_mean_size": 66.7}}}]}